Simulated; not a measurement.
{"formula": "Rb2KAg3Bi2", "space_group": "R-3m", "property": "electric field gradients and quadrupole couplings", "method": {"name": "r²SCAN+rVV10", "program": "dft", "known_error": "In our tests on 74 crystals, 83 quadrupole couplings of various elements lay typically 10% from the measured ones, and within 25% four times in five, though small ones can be far off."}, "notes": ["The gradients are for atoms at rest. Vzz is the tensor's principal value of largest size. A coupling is the size of eQVzz/h, for the isotope's tabulated quadrupole moment Q (Stone, IAEA, INDC(NDS)-0833, 2021, and for Bi arXiv:2503.19488). The gradients are calculated with harder PAW data than usual, which can change the gradients at elements other than Bi by about a tenth.", "Spin–orbit coupling is left out, which can move the gradients at and beside Bi. In our tests it moved some heavy elements' by next to nothing, and Bi's in Bi₂Se₃ by over half.", "The remaining notes are on the crystal's structure and ground state.", "The gap in r²SCAN+rVV10 is typically 20 to 30% too narrow, by our tests.", "With spin–orbit coupling a gap in r²SCAN+rVV10 is usually too narrow, so it needn't be nearer the real one than the gap without."], "values": {"sites": {"Rb": {"Vzz_1e21_V_per_m2": 4.64, "asymmetry": 0.0, "isotope": "87Rb", "quadrupole_coupling_size_MHz": 15.0, "highest_NQR_line_MHz": 7.49}, "K": {"Vzz_1e21_V_per_m2": -0.189, "asymmetry": 0.0, "isotope": "39K", "quadrupole_coupling_size_MHz": 0.276, "highest_NQR_line_MHz": 0.138}, "Ag": {"Vzz_1e21_V_per_m2": -17.0, "asymmetry": 0.27}, "Bi": {"Vzz_1e21_V_per_m2": 21.0, "asymmetry": 0.0, "Vzz_axis": "along c", "isotope": "209Bi", "quadrupole_coupling_size_MHz": 214, "highest_NQR_line_MHz": 35.7}}}, "structure": {"cell": {"a": 6.319, "c": 23.05}, "sites": [["Rb", "6c", 0, 0, 0.4162], ["K", "3a", 0, 0, 0], ["Ag", "9d", 0.5, 0, 0.5], ["Bi", "6c", 0, 0, 0.2587]], "relaxed_in": "r²SCAN+rVV10", "starting_structure": "a calculated one from the Open Quantum Materials Database"}, "ground_state": {"method": "r²SCAN+rVV10", "program": "dft", "energy_above_hull_meV_per_atom": 29, "magnetic_order": "none"}, "notes_on_the_results": {"notes": ["By Löwdin's projections, Bi's p orbital along the axis of Vzz holds 1.35 electrons, and the two across it 1.49 each on average. These counts move charge from anions to cations, so they compare only between sites with like neighbours, and to about 0.03 electron. In our tests an imbalance of under 0.2 electron followed the gradient poorly."]}, "run_times": {"this_property": ["r²SCAN+rVV10 single point with electric field gradients (8 atoms, 196 k-points, 800 eV cutoff): 77 s on 4 vCPUs (Intel Xeon).", "r²SCAN+rVV10 single point (8 atoms, 196 k-points): 38 s on 4 vCPUs (Intel Xeon).", "Together these used 7.7 vCPU-minutes."]}}